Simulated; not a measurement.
{"title": "COF₂ breaking its C–F bond, on bare anatase TiO₂(001)", "sort": "an etchant's dissociation", "process": "chemical etching, by neutral molecules or atoms in a vacuum, with no ions, light or solvent", "equation": "the surface + COF₂(g) → COF (on 1 O and 1 Ti) + F (on 1 Ti)", "notation": "A star marks an atom that is bound to the rest of the solid, a dot a dangling bond, and (g) one molecule or atom in the gas.", "surface": "bare anatase TiO₂(001).", "molecules": ["COF₂, carbonyl fluoride"], "series": [{"series": "A molecule breaks one of its bonds on a bare surface (the surface: bare anatase TiO₂(001))", "what_changes": "the etchant", "here": "COF₂"}, {"series": "A molecule breaks one of its bonds on a bare surface (the etchant: COF₂)", "what_changes": "the surface and its site", "here": "bare anatase TiO₂(001)"}], "method": {"slab": "The slab was cut from the bulk crystal, with 4 trilayers, of which the lowest 2 are held. Its back is bare and relaxed. For this record DFT relaxed all but the 54 held atoms of the slab's 108 (Ti₃₆O₇₂), in a periodic cell of 11.33 by 11.33 Å at 90° (1.28 nm²) that is 25 Å high.", "dft": "Plane-wave PAW DFT, with a cutoff of 570 eV (around which the plane waves fade out), a 2×2 mesh of k-points shifted from Γ by 0.5 and 0.5 of a step, Gaussian smearing of 0.01 eV and a dipole correction. Each gas is one molecule in a box, at the same cutoff. Structures were converged on r²SCAN+rVV10's own forces, to 0.03 eV/Å unless a doubt says otherwise, by our optimiser, in which a learned potential only chooses the next point. Each energy is then a single point with a search for lower electronic states, magnetic ones included. The values in HSE06-D3(BJ), rev-vdW-DF2, RPBE and ωB97M-V are such single points on r²SCAN+rVV10's structures, and not those methods' own minima or saddles. RPBE has no dispersion term, so can put a state that dispersion binds, as it does a large adsorbed molecule, far too high.", "search": "Paths were searched with the potential PET-MAD (PET-MAD-S 1.6, learned from r²SCAN without spin), with D3(BJ) added. From 2 choices of reacting atoms it relaxed 112 poses with the bonds half made, tried to climb from 16 of them to saddles, and drove the bonds from 10 other starts, and found 13 paths, repeats included. 6 of the lowest paths were then tried in DFT. The record gives one that runs downhill from the gas if there is one, and otherwise the lowest, preferring those without side reactions. Each saddle has a negative curvature in DFT, and was followed down on both sides. A lower path, or another reaction altogether, may exist. Any barrier between the gas and the path's start wasn't searched for in DFT. Beside those counts, a second search from 40 new starts, with another learned potential, offered DFT two further paths. The lowest product was sought from poses of the whole gas, and then by 651 relaxations in another learned potential, with the fragments set down at random sites or as in like cases' products. DFT relaxed 3 of the forms that those searches gave. The times that are listed leave out those searches' runs on the potentials.", "zero_point_terms": "They are harmonic, from the vibrations of 11 atoms at and around the reacting bonds, with all the others held.", "warnings": "The optimiser's points go through the program's interface for dynamics, which can warn of a trajectory's energy whenever the search jumps to an unrelated structure. A real change of electronic state at a given structure shows against its single point, and is then listed as a doubt."}, "known_errors": ["This sort of step hasn't been checked against measurements. Where 17 saddles from the same search were set against experiments, mostly for small molecules on silicon and metals, r²SCAN+rVV10's energy from the gas was off by 0.38 eV on average (70% of their mean size), and too low in 16.", "In a random 44 steps with a whole barrier, a harder search from another seed moved that by a mean 0.04 eV (3%), and lowered no highest saddle by over 0.05 eV, but in two it found only a barrier 0.3 or 0.5 eV (5 or 48%) higher. Of eight with a partial or stray path, it lowered one by 1.05 eV (75% of those barriers' mean). Of 11 with no barrier, it gave a saddle in one. ", "Energies are electronic ones, extrapolated to no smearing, with no zero-point, thermal or entropy terms and no spin–orbit coupling. They hold for this slab and coverage, and the slab's size wasn't varied for this case.", "The usual search tries only some starts, at nearby pairs of sites, so for a dissociation it can miss a much easier route, such as an attack from another side or by a farther atom."], "doubts": ["This slab is the plain cut, which leaves out any reconstruction of the real clean face. An adsorbate can open its strained Ti–O–Ti bridges.", "Some of these results are doubtful; see the notes after them."], "reacting_bonds": {"mechanism_searched": "One C–F bond parts. The halves were drawn towards open atoms of the surface, but are free to end anywhere, or to part further.", "site_and_mechanism": "with F drawn to Ti and C to O", "bonds_to_break": ["F111–C109"], "pairs_that_the_search_drew_together": ["Ti91–F111", "O101–C109"]}, "outcome": "One saddle was found on the path. The lowest product found with no other bond of the gas parted is another form of COF (on 1 O and 1 Ti) + F (on 1 Ti).", "values": [{"quantity": "barrier, for a later part of the step", "definition": "The energy of the saddle less that of the path's start.", "eV": {"r²SCAN+rVV10": 0.46, "HSE06-D3(BJ)": 0.71, "rev-vdW-DF2": 0.53, "RPBE": 0.91, "ωB97M-V": 0.55}, "agreement": "The slab's 4 methods with dispersion span 0.25 eV, or 54% of r²SCAN+rVV10's value.", "zero_point_term_to_add_eV": {"r²SCAN+rVV10": -0.02}}, {"quantity": "saddle's energy from the gas, for a later part of the step", "definition": "The energy of the saddle less that of the reactants apart. It's negative where the saddle lies below the gas's level.", "eV": {"r²SCAN+rVV10": -2.06, "HSE06-D3(BJ)": -1.92, "rev-vdW-DF2": -1.64, "RPBE": -0.63, "ωB97M-V": -1.93}, "agreement": "The slab's 4 methods with dispersion agree on the sign, and span 0.42 eV, or 20% of r²SCAN+rVV10's value. RPBE, without dispersion, has the same sign as r²SCAN+rVV10.", "zero_point_term_to_add_eV": {"r²SCAN+rVV10": 0.04}}, {"quantity": "reverse barrier, for a part of the step", "definition": "The energy of the saddle less that of the path's end.", "eV": {"r²SCAN+rVV10": 1.01, "HSE06-D3(BJ)": 1.03, "rev-vdW-DF2": 0.98, "RPBE": 1.12, "ωB97M-V": 1.06}, "agreement": "The slab's 4 methods with dispersion span 0.08 eV, or 8% of r²SCAN+rVV10's value.", "zero_point_term_to_add_eV": {"r²SCAN+rVV10": -0.03}}, {"quantity": "adsorption energy, as an adduct", "definition": "The energy of the path's start less that of the reactants apart. It's negative where the gas binds, and includes the adduct's new bond (O101–C109 at 1.34 Å). Only places near the reacting sites were searched.", "eV": {"r²SCAN+rVV10": -2.53, "HSE06-D3(BJ)": -2.63, "rev-vdW-DF2": -2.17, "RPBE": -1.54, "ωB97M-V": -2.48}, "agreement": "The slab's 4 methods with dispersion agree on the sign, and span 0.46 eV, or 18% of r²SCAN+rVV10's value. RPBE, without dispersion, has the same sign as r²SCAN+rVV10.", "zero_point_term_to_add_eV": {"r²SCAN+rVV10": 0.07}}, {"quantity": "adsorption energy with no adduct", "definition": "The energy of the adsorbed complex less that of the reactants apart. That is the lowest state found in which the gas has formed no such bond. This case's series take this value.", "eV": {"r²SCAN+rVV10": -0.35}}, {"quantity": "reaction energy", "definition": "The energy of the path's end less that of the reactants apart. It's negative where the step releases energy. The product is the minimum in which this path ends, and may not be the lowest.", "eV": {"r²SCAN+rVV10": -3.08, "HSE06-D3(BJ)": -2.95, "rev-vdW-DF2": -2.62, "RPBE": -1.76, "ωB97M-V": -2.98}, "agreement": "The slab's 4 methods with dispersion agree on the sign, and span 0.46 eV, or 15% of r²SCAN+rVV10's value. RPBE, without dispersion, has the same sign as r²SCAN+rVV10.", "zero_point_term_to_add_eV": {"r²SCAN+rVV10": 0.07}}, {"quantity": "reaction energy to the lowest product found", "definition": "The energy of the same bond's splitting, to the lowest product of a separate search over sites and conformers, which a learned potential proposed and DFT relaxed. No path to that product was calculated. This case's series take this value. In it C109 is bonded to O110, O103 and F112; F111 is bonded to Ti98. The lowest product also has Ti96–O103 and Ti98–O108 parted, which its energy includes.", "eV": {"r²SCAN+rVV10": -3.77, "HSE06-D3(BJ)": -3.97, "rev-vdW-DF2": -3.4, "RPBE": -3.02, "ωB97M-V": -3.8}, "agreement": "The slab's 4 methods with dispersion agree on the sign, and span 0.57 eV, or 15% of r²SCAN+rVV10's value. RPBE, without dispersion, has the same sign as r²SCAN+rVV10."}], "notes": ["In the potential, 2 of the 13 paths that were found reached the product with no saddle."], "states": {"about": "All of these are r²SCAN+rVV10's, unless a key names another method. An atom's number is its place in the cell, and a bonded neighbour is any atom within about 1.3 times the sum of the covalent radii, which at a saddle can be a mere contact. Energies count from the surface before the step, with any arriving gas far away. An imaginary wavenumber is from DFT's curvature along a direction that the optimiser's model gave, so its size is a lower limit. Stiff vibrations are the harmonic ones above 1300 cm⁻¹, of the atoms around the reacting bonds alone. A slab's gap and edges are those of the whole thin slab at its k-points, surface states and underside included, so they aren't the material's own. Those points omit Γ, so they can overstate even the slab's gap, and serve only to compare states. Where a molecule has no bound empty level, its LUMO is a state of its box. The dipole is the whole cell's, and is positive where its positive end is on top.", "in_order": [{"state": "the surface before the step", "is": "a minimum", "bonded_neighbours_Å": {"Ti91": "O100 1.74, O73 1.92, O88 1.94, O82 1.94, O101 2.19", "O101": "Ti92 1.74, Ti91 2.19"}, "bader_charges_e": {"Ti91": 2.29, "O101": -1.1}, "gap_eV": {"r²SCAN+rVV10": 2.63, "HSE06-D3(BJ)": 3.79}, "band_edges_from_the_vacuum_eV": {"r²SCAN+rVV10": {"highest_filled": -6.86, "lowest_empty": -4.22}, "HSE06-D3(BJ)": {"highest_filled": -7.54, "lowest_empty": -3.76}}, "dipole_e_Å": -0.01}, {"state": "the arriving gas", "is": "a molecule of COF₂", "lengths_Å": {"F111–C109": 1.32}, "stiff_vibrations_per_cm": [1957], "bonded_neighbours_Å": {"C109": "O110 1.17, F112 1.32, F111 1.32", "F111": "C109 1.32"}, "bader_charges_e": {"C109": 2.49, "F111": -0.65}, "homo_lumo_gap_eV": {"r²SCAN+rVV10": 7.52, "HSE06-D3(BJ)": 9.08}}, {"state": "the adsorbed complex", "is": "a minimum off the path, the lowest that was found with the gas whole, which may lie at another site", "energy_eV": -0.35, "lengths_Å": {"F111–C109": 1.35, "F111–Ti91": 2.55, "C109–Ti91": 3.22}}, {"state": "the path's start", "is": "a minimum", "energy_eV": -2.53, "lengths_Å": {"F111–C109": 1.36, "Ti91–F111": 3.98, "O101–C109": 1.34}, "bonded_neighbours_Å": {"Ti91": "O100 1.78, O101 1.83, O88 1.94, O82 1.94, O73 2.02", "O101": "C109 1.34, Ti91 1.83", "C109": "O101 1.34, O110 1.35, F111 1.36, F112 1.37", "F111": "C109 1.36"}, "bader_charges_e": {"Ti91": 2.32, "O101": -1.19, "C109": 2.48, "F111": -0.66, "sum over the atoms from the gas": -0.04}, "gap_eV": {"r²SCAN+rVV10": 2.63, "HSE06-D3(BJ)": 3.78}, "dipole_e_Å": -0.53, "other_bonds_since_the_reactants": "Ti92–O110 formed, and Ti92–O101 parted"}, {"state": "the saddle", "is": "a saddle", "energy_eV": -2.06, "lengths_Å": {"F111–C109": 1.53, "Ti91–F111": 2.29, "O101–C109": 1.31}, "imaginary_wavenumber_per_cm": 116, "stiff_vibrations_per_cm": [1325], "bonded_neighbours_Å": {"Ti91": "O100 1.81, O88 1.90, O73 1.91, O82 1.95, O101 2.07, F111 2.29", "O101": "C109 1.31, Ti91 2.07, Ti92 2.33", "C109": "O110 1.31, O101 1.31, F112 1.37, F111 1.53, Ti92 2.53", "F111": "C109 1.53, Ti91 2.29"}, "bader_charges_e": {"Ti91": 2.35, "O101": -1.26, "C109": 2.35, "F111": -0.63, "sum over the atoms from the gas": -0.13}, "gap_eV": {"r²SCAN+rVV10": 2.61, "HSE06-D3(BJ)": 3.76}, "dipole_e_Å": -0.4, "other_bonds_since_the_reactants": "Ti92–C109 and Ti92–O110 formed, and Ti92–O101 parted"}, {"state": "the path's end", "is": "a minimum", "energy_eV": -3.08, "lengths_Å": {"F111–C109": 2.7, "Ti91–F111": 1.79, "O101–C109": 1.25}, "stiff_vibrations_per_cm": [1464, 1641], "bonded_neighbours_Å": {"Ti91": "O100 1.78, O88 1.93, O82 1.97, O73 2.15, O101 2.23, F111 1.79", "O101": "C109 1.25, Ti91 2.23, Ti92 2.34", "C109": "O110 1.25, O101 1.25, F112 1.31, Ti92 2.49", "F111": "Ti91 1.79"}, "bader_charges_e": {"Ti91": 2.38, "O101": -1.27, "C109": 2.45, "F111": -0.64, "sum over the atoms from the gas": -0.07}, "gap_eV": {"r²SCAN+rVV10": 2.62, "HSE06-D3(BJ)": 3.77}, "dipole_e_Å": -0.34, "other_bonds_since_the_reactants": "Ti92–C109 and Ti92–O110 formed, and Ti92–O101 parted"}]}, "structures": {"about": "Positions in Å of the reacting groups and the atoms that hold them, with the vacuum along +z. The minima and saddles are r²SCAN+rVV10's. The slab is periodic in its plane, so two bonded atoms may be printed a cell apart.", "the path's start": "O73 11.32 1.68 11.69; O82 13.16 1.94 13.25; O88 9.47 1.93 13.24; Ti91 11.32 1.56 13.71; Ti92 11.31 6.04 13.68; O100 11.32 -0.14 14.23; O101 11.32 2.61 15.20; C109 11.50 3.78 15.82; O110 11.28 4.87 15.06; F111 10.68 3.84 16.90; F112 12.77 3.84 16.32", "the saddle": "O73 11.31 1.68 11.68; O82 13.21 1.77 13.23; O88 9.45 1.93 13.23; Ti91 11.30 1.67 13.59; Ti92 11.30 6.01 13.71; O100 11.30 -0.04 14.18; O101 11.62 3.70 13.77; C109 11.63 3.90 15.06; O110 11.21 5.08 15.42; F111 10.80 2.72 15.56; F112 12.81 3.58 15.68", "the path's end": "O73 11.31 1.74 11.68; O82 13.15 1.86 13.29; O88 9.46 1.94 13.25; Ti91 11.27 1.61 13.83; Ti92 11.32 6.07 13.64; O100 11.35 -0.15 14.06; O101 11.55 3.80 14.16; C109 11.93 4.27 15.25; O110 11.73 5.46 15.56; F111 10.84 1.82 15.56; F112 12.62 3.53 16.08"}, "notes_on_the_results": {"doubts": ["One of the potential's lowest adsorbed complexes reacted as DFT relaxed it, by this step or another, so there may be a way with no barrier.", "The path starts from an adduct, with O101–C109 formed already. No saddle was located for that, and any adsorption energy may be an adduct's.", "By the path's start O101 has already moved by over 1 Å, with Ti92–O101 parted. No saddle was located for that, and one may lie higher."]}, "run_times": ["search for the step's paths with the learned potential PET-MAD and D3(BJ) (112 atoms): 2,696 s on 16 vCPUs (Intel Xeon).", "starts for a second search with the learned potential PET-MAD and D3(BJ) (112 atoms): 475 s on 8 vCPUs (AMD EPYC).", "searches for saddles and their ends with a learned potential, and not DFT (112 atoms): 105 s on one shared H100.", "single points on a second search's paths with the learned potential PET-MAD and D3(BJ) (112 atoms): 174 s on 4 vCPUs (AMD EPYC).", "r²SCAN+rVV10 relaxation, with the learned potential PET-MAD choosing the steps, 7 runs (108 to 112 atoms): 135 to 948 s each on 16 vCPUs (AMD EPYC 9755, Intel Xeon, Intel Xeon Platinum 8488C).", "r²SCAN+rVV10 single point, with a search for lower electronic states, 10 runs (108 to 112 atoms): 232 to 742 s each on 16 vCPUs (AMD EPYC, AMD EPYC 9755, Intel Xeon).", "r²SCAN+rVV10 relaxation of a molecule in the DFT code, with the learned potential PET-MAD choosing the steps (4 atoms): 18 s on 8 vCPUs (AMD EPYC).", "r²SCAN+rVV10 single point of a molecule in the DFT code, with a search for lower electronic states (4 atoms): 19 s on 8 vCPUs (AMD EPYC).", "r²SCAN+rVV10 search for saddles and their ends in the DFT code, with the learned potential PET-MAD choosing the steps (112 atoms): 2,402 s on 16 vCPUs (Intel Xeon).", "rev-vdW-DF2 single point, with a search for lower electronic states, 2 runs (108 to 112 atoms): 222 to 404 s each on 16 vCPUs (AMD EPYC 9755, Intel Xeon).", "RPBE single point, with a search for lower electronic states, 2 runs (108 to 112 atoms): 99 to 222 s each on 16 vCPUs (AMD EPYC 9755, Intel Xeon).", "HSE06-D3(BJ) single point, with a search for lower electronic states, 2 runs (108 to 112 atoms): 35 to 43 s each on one H100.", "ωB97M-V single point, with a search for lower electronic states, 2 runs (108 to 112 atoms): 85 to 107 s each on one H100.", "rev-vdW-DF2 single point of a molecule in the DFT code, with a search for lower electronic states (4 atoms): 10 s on 8 vCPUs (AMD EPYC).", "RPBE single point of a molecule in the DFT code, with a search for lower electronic states (4 atoms): 6 s on 8 vCPUs (AMD EPYC).", "HSE06-D3(BJ) single point of a molecule in the DFT code, with a search for lower electronic states (4 atoms): 17 s on 8 vCPUs (AMD EPYC).", "ωB97M-V single point of a molecule in the DFT code, with a search for lower electronic states (4 atoms): 43 s on 8 vCPUs (AMD EPYC).", "rev-vdW-DF2 single points on 3 structures in the DFT code, with a search for lower electronic states (112 atoms): 610 s on 16 vCPUs (AMD EPYC).", "RPBE single points on 3 structures in the DFT code, with a search for lower electronic states (112 atoms): 2,325 s on 16 vCPUs (Intel Xeon).", "HSE06-D3(BJ) single points on 3 structures in the DFT code, with a search for lower electronic states (112 atoms): 6,217 s on 16 vCPUs (Intel Xeon).", "a run of the DFT code that needed more memory (112 atoms): 3,264 s on 16 vCPUs (AMD EPYC 9755).", "ωB97M-V single points on 3 structures in the DFT code, with a search for lower electronic states (112 atoms): 322 s on one H100.", "r²SCAN+rVV10 force constants by finite differences in the DFT code, 4 runs (108 to 112 atoms): 757 to 4,165 s each on 16 vCPUs (AMD EPYC, Intel Xeon).", "r²SCAN+rVV10 force constants by finite differences in the DFT code (4 atoms): 56 s on 8 vCPUs (AMD EPYC)."]}